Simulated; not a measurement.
{"formula": "Y6O5F8", "space_group": "P2_1/c", "property": "relaxed structure and formation energy", "method": {"name": "r²SCAN", "program": "dft", "known_error": "On oxides and halides in our tests, it missed measured formation enthalpies by 0.07 eV per atom and volumes by 1% on average. Its competing phases and elements may have used any of our builds. Put on one zero, their energies agreed within 0.13 meV per atom in nine of ten, but about one magnetic run in fifty ended in another state."}, "notes": ["The hull is built from a list of measured and predicted phases of these elements, in the same method. Most of those were relaxed by a learned potential and then loosely by DFT, which in a few left the potential's cell as it was.", "In our tests the cohesive energies of 22 transition metals missed by 0.4 eV per atom on average, and a compound carries its elements' errors in proportion.", "A label such as Y1 counts that element's sites, in the structure's order.", "The formation energy is relative to hcp Y (ferromagnetic in r²SCAN, unlike the real metal; the moments lower that metal by about 40 meV per Y atom), O₂ molecules and F₂ molecules.", "The relaxed crystal is itself among the listed phases, one from the Materials Project.", "The gap in r²SCAN is typically 20 to 30% too narrow, by our tests."], "structure": {"cell": {"a": 5.43, "b": 5.533, "c": 33.085, "beta": 90.2}, "sites": [["Y", "4e", 0.2021, 0.2266, 0.4173], ["Y", "4e", 0.2076, 0.2316, 0.0824], ["Y", "4e", 0.211, 0.7156, 0.6651], ["Y", "4e", 0.2107, 0.7485, 0.5], ["Y", "4e", 0.2116, 0.7417, 0.8357], ["Y", "4e", 0.2241, 0.2088, 0.2506], ["O", "4e", 0.0134, 0.0217, 0.542], ["O", "4e", 0.0116, 0.0223, 0.9581], ["O", "4e", 0.0311, 0.508, 0.1276], ["O", "4e", 0.0233, 0.5079, 0.3747], ["O", "4e", 0.0387, 0.0119, 0.7896], ["F", "4e", 0.047, 0.0121, 0.7085], ["F", "4e", 0.3865, 0.6657, 0.7502], ["F", "4e", 0.4072, 0.1259, 0.3142], ["F", "4e", 0.407, 0.1432, 0.1851], ["F", "4e", 0.4449, 0.6084, 0.8883], ["F", "4e", 0.4597, 0.6004, 0.614], ["F", "4e", 0.48, 0.0751, 0.0375], ["F", "4e", 0.4799, 0.0769, 0.4625]], "relaxed_in": "r²SCAN", "before_relaxation": {"source": "a calculated one from the Materials Project", "space_group": "P2_1/c", "cell": {"a": 5.487, "b": 5.614, "c": 33.537, "beta": 90.11}, "sites": [["Y", "4e", 0.2023, 0.2226, 0.4176], ["Y", "4e", 0.2032, 0.2279, 0.0821], ["Y", "4e", 0.2077, 0.7132, 0.6642], ["Y", "4e", 0.2104, 0.7482, 0.5], ["Y", "4e", 0.2114, 0.7388, 0.8359], ["Y", "4e", 0.2226, 0.2135, 0.2507], ["O", "4e", 0.0154, 0.0234, 0.5419], ["O", "4e", 0.0158, 0.0243, 0.9582], ["O", "4e", 0.0301, 0.5069, 0.1275], ["O", "4e", 0.0311, 0.5068, 0.3748], ["O", "4e", 0.0362, 0.0078, 0.7895], ["F", "4e", 0.0478, 0.0081, 0.7083], ["F", "4e", 0.394, 0.654, 0.7512], ["F", "4e", 0.4084, 0.1321, 0.3151], ["F", "4e", 0.4084, 0.1421, 0.1837], ["F", "4e", 0.4432, 0.6188, 0.8894], ["F", "4e", 0.4462, 0.6135, 0.6113], ["F", "4e", 0.4733, 0.0818, 0.0365], ["F", "4e", 0.4748, 0.0819, 0.4634]]}}, "values": {"formation_energy_eV_per_atom": -4.261, "energy_above_hull_meV_per_atom": 13, "cohesive_energy_eV_per_atom": 6.68, "band_gap_eV": 5.79, "gap_is_direct": false, "least_direct_gap_eV": 5.85, "density_g_per_cm3": 5.11, "volume_Å3_per_atom": 13.08, "magnetic_order": "none", "dimensions_of_bonding": 3, "is_polar": false, "nearest_neighbours_Å": {"Y–O": 2.15, "Y–F": 2.23}, "neighbours": {"Y1": "4 O at 2.20 to 2.31 Å and 3 F (1 at 2.28, 1 at 2.32 and 1 at 2.47 Å) [1 more F at 2.99 Å]", "Y2": "4 O (1 at 2.18, 2 at 2.27 and 1 at 2.35 Å) and 4 F (3 at 2.27 to 2.52 and 1 at 2.96 Å)", "Y3 and Y5": "3 O at 2.15 to 2.33 Å and 4 F at 2.26 to 2.40 Å [1 more F at 2.98 to 3.02 Å]", "Y4": "4 O at 2.23 to 2.32 Å and 4 F (2 at 2.30, 1 at 2.62 and 1 at 2.64 Å)", "Y6": "6 F at 2.23 to 2.41 Å and 2 O at 2.25 and 2.30 Å", "O1, O2 and O4": "4 Y at 2.15 to 2.32 Å", "O3 and O5": "4 Y at 2.20 to 2.35 Å", "F1": "4 Y at 2.29 to 2.39 Å", "F2": "2 Y at 2.23 and 2.25 Å (131° apart)", "F3 and F6": "3 Y at 2.26 to 2.52 Å", "F4 and F5": "3 Y at 2.27 to 2.47 Å", "F7": "3 Y (1 at 2.27, 1 at 2.30 and 1 at 2.62 Å, the nearest two 132° apart)", "F8": "4 Y (2 at 2.28 to 2.30 and 2 at 2.64 to 2.96 Å, the nearest two 133° apart)"}, "shortest_distances_of_other_pairs_Å": {"Y–Y": 3.48}, "lowest_mixture_of_other_formulas": [{"formula": "Y3O2F5", "space_group": "Pnma", "share_of_atoms": 0.526, "formation_energy_eV_per_atom": -4.333, "structure_is_by_analogy": true}, {"formula": "YOF", "space_group": "R-3m", "share_of_atoms": 0.474, "formation_energy_eV_per_atom": -4.209, "structure_is_from": "the Materials Project"}], "energy_above_that_mixture_meV_per_atom": 13}, "notes_on_the_results": {"notes": ["DFT reaches this structure both by itself and after a learned potential has taken the relaxation's first steps. No distortion of lower symmetry was looked for, except any that an order of spins or orbitals brings, so the crystal may be unstable against one.", "Through its 2 to 4 O and 3 to 6 F, each Y shares edges with 6 to 10 Y, and corners with 2 to 6 Y.", "Another structure of this formula, one from the Materials Project in space group P2_12_12, is level with the crystal, and has nearly the same volume.", "No moments survive from a start with parallel spins.", "The band gap is indirect, from the zone-boundary point k = (0.5, 0, 0) to Γ. The least direct gap lies at Γ. Here k is in the reciprocal axes of the conventional cell."]}, "run_times": {"relaxation_and_ground_state": ["The learned potential PET-MAD, first guess at the structure, which DFT may not use (76 atoms): 25 s on 4 vCPUs (Intel Xeon).", "r²SCAN single point, 3 runs (76 atoms): from 18 s (18 k-points, spin-polarised) to 58 s (48 k-points) on 16 vCPUs, summing to 95 s.", "r²SCAN relaxation, 2 runs (76 atoms, 7 steps): 35 s (12 k-points) and 1.9 min (18 k-points) on 16 vCPUs (Intel Xeon).", "r²SCAN single point with band energies, 2 runs (76 atoms, 18 k-points): 22 s (bands at 26 k-points) and 2.1 min (bands at 38 k-points) on 16 vCPUs.", "Together these used 1.8 vCPU-hours."]}}